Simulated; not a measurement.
{"formula": "C10H14N2O8P2Zn2", "space_group": "P2_1/c", "property": "relaxed structure and formation energy", "method": {"name": "r²SCAN+rVV10", "program": "dft", "known_error": "On molecular and organic crystals with hydrogen in our tests, none with a Hubbard U, it put 14 formation energies 0.1 eV per atom below their measured enthalpies, and made volumes 5% too small, on average. Its competing phases and elements may have used any of our builds. Put on one zero, their energies agreed within 0.13 meV per atom in nine of ten, but about one magnetic run in fifty ended in another state."}, "notes": ["The hull is built from a list of measured and predicted phases of these elements, in the same method. Most of those were relaxed by a learned potential and then loosely by DFT, which in a few left the potential's cell as it was.", "The formation energy leaves out zero-point energy, which matters with so much hydrogen.", "An organic compound can lie far above the hull and still keep, since its bonds change only over high barriers.", "The groups are judged by their atoms' distances, and leave out bonds to metals.", "A label such as H1 counts that element's sites, in the structure's order.", "The formation energy is relative to N₂ molecules, H₂ molecules, hcp Zn, graphite, black P (measured enthalpies usually start from red P or else from white P, which lies higher) and O₂ molecules.", "Our list of phases has no other structure of this formula, so none was compared.", "The gap in r²SCAN+rVV10 is typically 20 to 30% too narrow, by our tests."], "structure": {"cell": {"a": 11.209, "b": 5.072, "c": 16.4, "beta": 123.74}, "sites": [["N", "4e", 0.1903, 0.2025, 0.2478], ["H", "4e", 0.0542, 0.2454, 0.901], ["H", "4e", 0.0893, 0.5985, 0.7713], ["H", "4e", 0.1579, 0.1409, 0.5385], ["H", "4e", 0.2618, 0.6719, 0.5315], ["H", "4e", 0.2835, 0.0086, 0.7112], ["H", "4e", 0.4763, 0.5721, 0.7405], ["H", "4e", 0.4717, 0.6388, 0.8285], ["Zn", "4e", 0.3275, 0.2209, 0.8915], ["C", "4e", 0.0201, 0.5832, 0.6197], ["C", "4e", 0.0388, 0.0435, 0.0517], ["C", "4e", 0.0979, 0.0002, 0.2161], ["C", "4e", 0.1348, 0.255, 0.0857], ["C", "4e", 0.2077, 0.1713, 0.6832], ["P", "4e", 0.339, 0.6984, 0.9991], ["O", "4e", 0.2677, 0.072, 0.4623], ["O", "4e", 0.3251, 0.6459, 0.4148], ["O", "4e", 0.4587, 0.7199, 0.7705], ["O", "4e", 0.4926, 0.6749, 0.0885]], "relaxed_in": "r²SCAN+rVV10", "before_relaxation": {"source": "a measured one from the Crystallography Open Database", "space_group": "P2_1/c", "cell": {"a": 11.435, "b": 5.204, "c": 16.479, "beta": 124.28}, "sites": [["N", "4e", 0.1939, 0.1978, 0.2486], ["H", "4e", 0.0414, 0.2104, 0.899], ["H", "4e", 0.088, 0.5787, 0.7607], ["H", "4e", 0.15, 0.169, 0.5434], ["H", "4e", 0.264, 0.69, 0.531], ["H", "4e", 0.2717, 0.047, 0.705], ["H", "4e", 0.4631, 0.5947, 0.7473], ["H", "4e", 0.474, 0.6521, 0.8188], ["Zn", "4e", 0.3308, 0.2201, 0.8948], ["C", "4e", 0.0229, 0.5763, 0.6204], ["C", "4e", 0.0402, 0.0421, 0.0526], ["C", "4e", 0.1006, 0.0045, 0.2162], ["C", "4e", 0.1355, 0.244, 0.0863], ["C", "4e", 0.2089, 0.1843, 0.6839], ["P", "4e", 0.3373, 0.7061, 0.9992], ["O", "4e", 0.2784, 0.0625, 0.4641], ["O", "4e", 0.3076, 0.6329, 0.4143], ["O", "4e", 0.4582, 0.7331, 0.7729], ["O", "4e", 0.4896, 0.7033, 0.0846]]}}, "values": {"formation_energy_eV_per_atom": -0.711, "energy_above_hull_meV_per_atom": 185, "cohesive_energy_eV_per_atom": 4.73, "band_gap_eV": 3.03, "gap_is_direct": true, "least_direct_gap_eV": 3.03, "density_g_per_cm3": 2.07, "volume_Å3_per_atom": 10.2, "magnetic_order": "none", "covalent_groups_of_non_metals_per_formula_unit": {"C10H8N2": 1, "HPO3": 2, "H2O": 2}, "dimensions_of_bonding": 2, "is_polar": false, "nearest_neighbours_Å": {"H–O": 0.97, "H–C": 1.08, "N–C": 1.34, "C–C": 1.38, "H–P": 1.4, "P–O": 1.52, "Zn–O": 1.9}, "neighbours": {"N": "2 C at 1.34 Å (119° apart) and 1 Zn at 2.01 Å", "H1, H2, H3 and H5": "1 C at 1.08 to 1.09 Å", "H4": "1 P at 1.40 Å", "H6 and H7": "1 O at 0.97 Å, facing 1 O at 1.97 to 1.98 Å (O–H···O 151 to 158°)", "Zn": "3 O (1 at 1.90, 1 at 1.93 and 1 at 1.94 Å) and 1 N at 2.01 Å [ZnO₃N tetrahedron, angles 101 to 115°]", "C1 and C4": "1 H at 1.08 Å and 2 C at 1.38 to 1.40 Å (C–C–C 120°)", "C2": "3 C (2 at 1.40 and 1 at 1.48 Å)", "C3 and C5": "1 H at 1.08 to 1.09 Å, 1 N at 1.34 Å and 1 C at 1.38 Å (N–C–C 122 to 123°)", "P": "1 H at 1.40 Å and 3 O (2 at 1.52 and 1 at 1.53 Å)", "O1, O2 and O4": "1 P at 1.52 to 1.53 Å and 1 Zn at 1.90 to 1.94 Å (P–O–Zn 116 to 133°)", "O3": "2 H at 0.97 Å (102° apart)"}, "lowest_mixture_of_other_formulas": [{"formula": "NH4ZnPO4", "space_group": "P6_3", "share_of_atoms": 0.579, "formation_energy_eV_per_atom": -1.46}, {"formula": "C", "share_of_atoms": 0.224}, {"formula": "CH4", "space_group": "I-43m", "share_of_atoms": 0.197, "formation_energy_eV_per_atom": -0.258, "structure_is_from": "the Materials Project"}], "energy_above_that_mixture_meV_per_atom": 185}, "measured": ["Measured at an unlisted temperature: a = 11.435 Å, b = 5.204 Å, c = 16.479 Å and β = 124.28° (Tian et al., CrystEngComm, 2013; COD 7213848). The relaxed volume is 4.3% smaller. In the measured cell, the relaxed fractional coordinates put every atom but H within 0.21 Å of its measured place, and every H within 0.27 Å. A measured place of H is often rough, above all where it was found with X-rays, which hardly see H and put it too near the atom that it is bonded to.", "Measured: volume 10.66 Å³/atom (293 K, diffraction)."], "notes_on_the_results": {"notes": ["DFT reaches this structure both by itself and after a learned potential has taken the relaxation's first steps. No distortion of lower symmetry was looked for, except any that an order of spins or orbitals brings, so the crystal may be unstable against one.", "Through its 1 N and 3 O, Zn shares corners with 3 P. Through its 3 O, P shares corners with 3 Zn. That count leaves out C.", "The strongest bonds, judged by their lengths, form layers and separate H₂O groups, and the shortest contact between those is H–O at 1.97 Å. That joins two of one kind of part, and not parts of different kinds. Between atoms other than H it is O–O at 2.87 Å.", "The relaxed crystal is itself among the listed phases, and the Materials Project or the COD lists a sample in its space group.", "No moments survive from a start with parallel spins.", "The band gap is direct, at a point near k = (0, 0.4, 0). The valence bands are as high at a point near k = (0, 0.28, 0), to within 0.01 eV. Here k is in the reciprocal axes of the conventional cell."]}, "run_times": {"relaxation_and_ground_state": ["The learned potential PET-MAD, first guess at the structure, which DFT may not use (76 atoms): 48 s on 4 vCPUs (AMD EPYC).", "r²SCAN+rVV10 single point, 2 runs (76 atoms, 12 k-points, spin-polarised): 17 to 18 s each on 16 vCPUs (AMD EPYC).", "r²SCAN+rVV10 relaxation, 4 runs (76 atoms): from 17 s (8 k-points, 6 steps) to 42 s (12 k-points, 13 steps) on 16 vCPUs (AMD EPYC), summing to 1.7 min.", "r²SCAN+rVV10 single point with band energies, 3 runs (76 atoms, 12 k-points): from 18 s (bands at 15 k-points) to 27 s (bands at 43 k-points) on 16 vCPUs (AMD EPYC), summing to 64 s.", "Together these used 57 vCPU-minutes."]}}